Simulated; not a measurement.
{"formula": "HfNbMn2", "space_group": "P4/mmm", "property": "magnetocrystalline anisotropy and orbital moments", "method": {"name": "r²SCAN with spin–orbit coupling, in the projected form, by second variation, summed by tetrahedra, without the spins' canting", "program": "dft", "known_error": "On 20 ferromagnetic metals in our tests, given their measured structures and orders, it had the measured easy direction for 16 and the anisotropy constant within a factor of two for 10, but another order can reverse its sign. r²SCAN has no unique form for spins that can tilt. On 60 random magnets with small cells, in the DFT code but with smearing, older PAW data and coarser k-meshes, the spin–orbit part in its multicollinear form, which we trust less, differed from the projected form's by a median of 21%, and had the other sign for 6."}, "notes": ["These values belong to the calculated collinear order, which may well not be the real one, and another order would have others.", "With so heavy an element, second variation can be a third off a self-consistent result.", "The anisotropy is for 0 K, and includes the dipolar energy. We haven't tested the orbital moments against measurements.", "The remaining notes are on the crystal's structure and ground state.", "r²SCAN can give a metal moments that are too large, or that the real one lacks, and can choose the wrong order.", "r²SCAN's large moments on Mn made several metals' volumes over 5% too large in our tests."], "caution": "The crystal's structure or ground state is in some doubt; see the notes after the results.", "values": {"anisotropy_constant_MJ_per_m3": 0.81, "anisotropy_energy_meV_per_magnetic_atom": 0.17, "easy_axis": "c", "direction_is_clear_of_the_k_point_error": true, "orbital_moments_μB": {"spins along c": {"Mn": -0.013}, "spins along a": {"Mn": -0.006}}}, "structure": {"cell": {"a": 4.161, "c": 3.932}, "sites": [["Hf", "1a", 0, 0, 0], ["Nb", "1c", 0.5, 0.5, 0], ["Mn", "2e", 0, 0.5, 0.5]], "relaxed_in": "r²SCAN", "starting_structure": "a calculated one from the Alexandria database"}, "ground_state": {"method": "r²SCAN", "program": "dft", "energy_above_hull_meV_per_atom": 129, "magnetic_order": "antiferromagnetic"}, "notes_on_the_results": {"notes": ["In the calculated order, spins are parallel out to 2.94 Å, and opposed in all of the Mn–Mn pairs at 3.93 Å and in none at 4.16 Å. The real crystal's pattern can be another.", "Spin–orbit coupling is added to the collinear state by second variation. In r²SCAN the spin moments within atomic spheres are Mn ±3.50 μB.", "The easy axis is c. Spins at right angles to it, along a, cost 0.173 meV per magnetic atom more, so K = 0.81 MJ/m³, to within about 0.07 from the k-points and how they are summed.", "In meV per magnetic atom, the energy along a less that along c is made of +0.358 from spin–orbit coupling in second variation with smearing, −0.029 from removing the smearing and −0.156 from the dipolar fields between the atoms (without a sample's shape). Half the change in each element's spin–orbit energy is Hf +0.143, Nb +0.101, Mn +0.134. That splits what two elements cause together equally between them, and would add up to the first part if second order were exact.", "Orbital moments are means over a site's atoms, projected on orthogonalised (Löwdin) atomic orbitals, in second variation, and positive where parallel to the atom's spin.", "The dipolar part is summed over the spin density of the run without spin–orbit coupling. It leaves out each atom's field on itself, taking an atom to be all the points that lie nearest to it. With touching spheres as the atoms, it would be −0.157 meV per magnetic atom, in place of −0.156.", "In its projected form, r²SCAN sees the spin density only along the direction that is being tested, so a tilt of the spins away from that direction has no exchange field. Symmetry lets the spins cant when they lie along some of these directions. The projected form leaves out the energy of that canting, which can exceed the whole anisotropy, and reverse its sign.", "The finest k-mesh has 10,935 points. The directions' energies are summed on it by tetrahedra, which have no smearing but converge more slowly with the k-mesh. The density, the spin and orbital moments and the elements' shares have a Gaussian smearing of 0.1 eV. The PAW data and the cutoff, of 528 eV, are the defaults of the DFT code.", "The remaining notes are on the crystal's structure and ground state.", "The crystal's relaxation moved far from the starting structure."]}, "run_times": {"this_property": ["r²SCAN single point (8 atoms, 405 k-points, spin-polarised): 20 s on 4 vCPUs (Intel Xeon).", "NumPy and SciPy, dipolar sum over the spin density: 3 s on 4 vCPUs (Intel Xeon).", "r²SCAN single point with force-theorem magnetic anisotropy, continued from the converged state, 2 runs (8 atoms, 405 k-points, spin-polarised): 3.2 min (3,240-point k-mesh for the non-self-consistent bands) and 6.6 min (10,935-point k-mesh for the non-self-consistent bands) on 4 vCPUs (Intel Xeon).", "Together these used 41 vCPU-minutes."]}}